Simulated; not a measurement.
{"formula": "BaSrMgSe3", "space_group": "Pnma", "property": "refractive index and optical absorption", "method": {"name": "r²SCAN+rVV10 by independent particles, moved to HSE06's gap, without excitons, local fields, phonons or spin–orbit coupling", "program": "dft", "known_error": "In our tests on 54 crystals with direct gaps over 1.2 eV, it missed the refractive index measured below the gap by 3% on average, while Abbe numbers were about a quarter too high, and absorption near the edge was often only half the measured."}, "notes": ["The onsets share the error of HSE06's gap. In our tests on 150 semiconductors to which it gave 1 to 4 eV, HSE06 missed the measured gap by 0.3 eV on average, and was up to about 1 eV too narrow in ionic ones.", "The remaining notes are on the crystal's structure and ground state.", "The gap in r²SCAN+rVV10 is typically 20 to 30% too narrow, by our tests."], "caution": "Some of these results are doubtful; see the notes after them.", "structure": {"cell": {"a": 9.061, "b": 4.327, "c": 17.798}, "sites": [["Ba", "4c", 0.233, 0.25, 0.0419], ["Sr", "4c", 0.0765, 0.25, 0.7816], ["Mg", "4c", 0.125, 0.25, 0.3656], ["Se", "4c", 0.013, 0.25, 0.5996], ["Se", "4c", 0.1841, 0.25, 0.2265], ["Se", "4c", 0.3813, 0.25, 0.4208]], "relaxed_in": "r²SCAN+rVV10", "starting_structure": "a calculated one from the Open Quantum Materials Database"}, "values": {"refractive_index_at_long_wavelengths": 2.23, "electronic_permittivity": 4.98, "refractive_index_at_589_nm": 2.34, "refractive_index_at_589_nm_by_polarisation": {"along a": 2.35, "along b": 2.32, "along c": 2.35}, "birefringence_at_long_wavelengths": 0.023, "birefringence_at_589_nm": 0.03, "abbe_number": 15, "onset_of_direct_absorption_at_1_per_μm_eV": 3.46, "onset_above_band_gap_eV": 0.43, "onset_of_direct_absorption_at_10_per_μm_eV": 3.92, "direct_absorption_at_589_nm_per_μm": 0, "efficiency_of_an_ideal_solar_cell_0.5_μm_thick_by_direct_absorption_percent": 1.4}, "ground_state": {"method": "r²SCAN+rVV10", "program": "dft", "energy_above_hull_meV_per_atom": 30, "magnetic_order": "none"}, "notes_on_the_results": {"notes": ["Every transition is moved up by 0.48 eV, which makes the least direct gap 3.03 eV, as in HSE06. That is also its band gap.", "The transition across r²SCAN+rVV10's least direct gap, at Γ, is forbidden or nearly so: its Kane energy 2|p|²/m is under 0.01 eV. The first transition at that point whose mean Kane energy is 1 eV or more lies 0.40 eV higher.", "Direct absorption that is under 1 per μm, but can still matter in a thick piece, begins at the least direct gap of 3.03 eV.", "Some polarisation reaches 1 per μm at 3.39 eV, and at 3.50 eV all of them do, a spread of 0.11 eV. By axis, it is first reached at 3.47 eV along a, 3.39 eV along b and 3.50 eV along c.", "Up to 10 eV, the mean ε₂, smoothed by 0.1 eV, has a peak of 9.3 at 6.4 eV.", "Sunlight (AM1.5G) offers 1.7 mA/cm² above the band gap of 3.03 eV, of which a film 500 nm thick on a mirror, with no reflection at its front, absorbs 0.6. With only the radiative loss of a perfect absorber with that gap, a film's efficiency would be 1.4%.", "Spin–orbit coupling, which is left out, narrows the least direct gap by 0.11 eV, and may move the onsets by as much."]}, "run_times": {"this_property": ["HSE06 single point with band energies (24 atoms, 18 k-points, bands at 7 k-points): 48 s on 32 vCPUs (AMD EPYC).", "r²SCAN+rVV10 single point with independent-particle optics (24 atoms, 30 k-points, 319 bands, k·p interpolation between the k-points): 4.3 min on 4 vCPUs (AMD EPYC).", "r²SCAN+rVV10 single point with independent-particle optics (24 atoms, 30 k-points, 1 k-point for the optics, 92 empty bands): 34 s on 16 vCPUs (AMD EPYC).", "Together these used 52 vCPU-minutes."]}}